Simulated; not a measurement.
{"formula": "SnP3O9", "space_group": "P-6c2", "property": "phonon spectrum", "method": {"name": "harmonic phonons by finite displacements in r²SCAN", "program": "Our DFT code for the forces and phonopy 4.13 for the dynamical matrices, with our own scripts for the force constants, their interpolation and the sums", "known_error": "In our tests of r²SCAN, 11 of 136 crystals with a measured structure had an imaginary mode, and in 7 crystals whose lowest mode was at 20i to 73i cm⁻¹, VASP's lay within 9 cm⁻¹ of it. Those tests had phonopy's usual interpolation, and not this one, which hasn't been tested against measurement. It's least sure for the softest sound waves, which it can make too stiff or too soft, above all in layers, chains or molecules."}, "notes": ["The force constants are from frozen waves at 6 distinct wavevectors, on a superlattice that is at least 13 Å across.", "Its magnetic state has less symmetry than its space group, as has any distortion that comes with it, which can split modes, and where it makes two kinds of one named point, the softer is listed.", "The zone's boundary is listed only where a wave doubles the cell.", "A negative frequency is an imaginary one.", "The values leave out spin–orbit coupling.", "The remaining notes are on the crystal's structure and ground state.", "r²SCAN can choose the wrong magnetic order, or give one to a crystal that really has none."], "caution": "Some of these results are doubtful; see the notes after them.", "values": {"has_imaginary_modes": true, "most_imaginary_frequency_cm-1": -139, "most_imaginary_at": "Γ", "highest_frequency_cm-1": 1190, "optical_frequencies_at_gamma_cm-1": [-139, 40, 40, 48, 72, 72, 80, 93, 93, 107, 107, 122, 130, 130, 152, 152, 164, 171, 171, 182, 224, 262, 290, 291, 291, 302, 302, 315, 336, 351, 351, 354, 354, 358, 358, 366, 366, 455, 463, 468, 468, 473, 473, 474, 474, 481, 481, 524, 534, 607, 607, 637, 639, 753, 753, 754, 754, 921, 922, 1013, 1013, 1014, 1014, 1073, 1073, 1076, 1076, 1143, 1145, 1155, 1173, 1173, 1179, 1179, 1182], "frequencies_at_zone_boundary_cm-1": {"M": [-105, -44, -31, 31, 37, 40, 57, 70, 75, 75, 88, 99, 119, 125, 125, 138, 140, 142, 147, 159, 159, 164, 185, 194, 282, 287, 295, 297, 298, 316, 324, 326, 346, 348, 349, 352, 355, 360, 367, 376, 455, 455, 460, 471, 477, 478, 481, 482, 502, 504, 523, 538, 606, 606, 635, 636, 750, 751, 760, 770, 922, 922, 1016, 1017, 1024, 1071, 1071, 1074, 1074, 1129, 1149, 1149, 1158, 1176, 1178, 1178, 1180, 1188], "L": [-22, -21, 43, 43, 53, 53, 62, 62, 78, 78, 82, 82, 105, 105, 119, 119, 138, 138, 150, 150, 164, 164, 193, 193, 284, 284, 291, 291, 309, 309, 334, 334, 339, 340, 349, 349, 351, 352, 365, 365, 455, 455, 468, 468, 477, 477, 482, 482, 503, 503, 532, 532, 606, 606, 635, 636, 751, 751, 761, 761, 922, 922, 1016, 1016, 1021, 1021, 1070, 1070, 1075, 1075, 1151, 1151, 1172, 1172, 1178, 1178, 1184, 1184], "A": [35, 35, 35, 35, 35, 35, 72, 72, 72, 72, 85, 85, 99, 99, 127, 127, 127, 127, 158, 158, 158, 158, 217, 217, 286, 286, 297, 297, 297, 297, 324, 324, 352, 352, 352, 352, 362, 362, 362, 362, 457, 457, 472, 472, 472, 472, 475, 475, 475, 475, 533, 533, 607, 607, 638, 638, 754, 754, 754, 754, 922, 922, 1014, 1014, 1014, 1014, 1074, 1074, 1074, 1074, 1141, 1141, 1176, 1176, 1176, 1176, 1188, 1188]}, "dispersion_cm-1": {"(ζ, 0, 0)": {"ζ = 0": [-139, 0, 0, 0, 40, 40, 48, 72, 72, 80, 93, 93, 107, 107, 122, 130, 130, 152, 152, 164, 171, 171, 182, 224, 262, 290, 291, 291, 302, 302, 315, 336, 351, 351, 354, 354, 358, 358, 366, 366, 455, 463, 468, 468, 473, 473, 474, 474, 481, 481, 524, 534, 607, 607, 637, 639, 753, 753, 755, 755, 921, 922, 1013, 1013, 1014, 1014, 1073, 1073, 1076, 1076, 1143, 1145, 1155, 1173, 1173, 1179, 1179, 1182], "ζ = 1/4*": [-120, -30, 26, 29, 33, 56, 59, 61, 71, 79, 91, 98, 109, 119, 125, 128, 134, 146, 152, 157, 164, 171, 193, 205, 274, 286, 290, 299, 300, 303, 320, 341, 342, 348, 354, 355, 358, 359, 364, 367, 454, 458, 464, 469, 477, 477, 478, 479, 490, 491, 523, 537, 606, 607, 635, 637, 752, 753, 758, 763, 921, 922, 1014, 1014, 1021, 1057, 1072, 1074, 1075, 1086, 1137, 1147, 1165, 1173, 1176, 1179, 1183, 1183], "ζ = 1/2": [-105, -44, -31, 31, 37, 40, 57, 70, 75, 75, 88, 99, 119, 125, 125, 138, 140, 142, 147, 159, 159, 164, 185, 194, 282, 287, 295, 297, 298, 316, 324, 326, 346, 348, 349, 352, 355, 360, 367, 376, 455, 455, 460, 471, 477, 478, 481, 482, 502, 504, 523, 538, 606, 606, 635, 636, 750, 751, 760, 770, 922, 922, 1016, 1017, 1024, 1071, 1071, 1074, 1074, 1129, 1149, 1149, 1158, 1176, 1178, 1178, 1180, 1188]}, "(ζ, ζ, 0)": {"ζ = 0": [-139, 0, 0, 0, 40, 40, 48, 72, 72, 80, 93, 93, 107, 107, 122, 130, 130, 152, 152, 164, 171, 171, 182, 224, 262, 290, 291, 291, 302, 302, 315, 336, 351, 351, 354, 354, 358, 358, 366, 366, 455, 463, 468, 468, 473, 473, 474, 474, 481, 481, 524, 534, 607, 607, 637, 639, 753, 753, 755, 755, 921, 922, 1013, 1013, 1014, 1014, 1073, 1073, 1076, 1076, 1143, 1145, 1155, 1173, 1173, 1179, 1179, 1182], "ζ = 1/3*": [-95, -45, -29, 19, 34, 46, 68, 68, 73, 76, 94, 107, 112, 122, 128, 134, 138, 144, 150, 158, 158, 165, 168, 209, 282, 288, 291, 298, 301, 316, 323, 325, 342, 344, 349, 350, 357, 364, 369, 373, 455, 456, 462, 471, 476, 480, 485, 491, 497, 500, 522, 539, 605, 606, 634, 638, 748, 752, 759, 769, 921, 928, 1012, 1017, 1044, 1065, 1069, 1075, 1078, 1130, 1134, 1146, 1158, 1177, 1178, 1179, 1180, 1188], "ζ = 1/2": [-105, -44, -31, 31, 37, 40, 57, 70, 75, 75, 88, 99, 119, 125, 125, 138, 140, 142, 147, 159, 159, 164, 185, 194, 282, 287, 295, 297, 298, 316, 324, 326, 346, 348, 349, 352, 355, 360, 367, 376, 455, 455, 460, 471, 477, 478, 481, 482, 502, 504, 523, 538, 606, 606, 635, 636, 750, 751, 760, 770, 922, 922, 1016, 1017, 1024, 1071, 1071, 1074, 1074, 1129, 1149, 1149, 1158, 1176, 1178, 1178, 1180, 1188]}, "(0, 0, ζ)": {"ζ = 0": [-139, 0, 0, 0, 40, 40, 48, 72, 72, 80, 93, 93, 107, 107, 122, 130, 130, 152, 152, 164, 171, 171, 182, 224, 262, 290, 291, 291, 302, 302, 315, 336, 351, 351, 354, 354, 358, 358, 366, 366, 455, 463, 468, 468, 473, 473, 474, 474, 481, 481, 524, 534, 607, 607, 637, 639, 753, 753, 755, 755, 921, 922, 1013, 1013, 1014, 1014, 1073, 1073, 1076, 1076, 1143, 1145, 1155, 1173, 1173, 1179, 1179, 1182], "ζ = 1/4*": [-102, 15, 15, 36, 45, 45, 61, 68, 68, 80, 83, 83, 114, 115, 116, 133, 133, 139, 150, 150, 167, 167, 201, 223, 271, 291, 293, 293, 301, 301, 318, 332, 351, 351, 353, 354, 359, 359, 365, 365, 455, 461, 469, 469, 473, 473, 473, 473, 479, 479, 527, 535, 607, 607, 637, 639, 753, 753, 754, 754, 921, 922, 1013, 1013, 1014, 1014, 1074, 1074, 1075, 1075, 1134, 1151, 1169, 1173, 1173, 1178, 1178, 1187], "ζ = 1/2": [35, 35, 35, 35, 35, 35, 72, 72, 72, 72, 85, 85, 99, 99, 127, 127, 127, 127, 158, 158, 158, 158, 217, 217, 286, 286, 297, 297, 297, 297, 324, 324, 352, 352, 352, 352, 362, 362, 362, 362, 457, 457, 472, 472, 472, 472, 475, 475, 475, 475, 533, 533, 607, 607, 638, 638, 754, 754, 754, 754, 922, 922, 1014, 1014, 1014, 1014, 1074, 1074, 1074, 1074, 1141, 1141, 1176, 1176, 1176, 1176, 1188, 1188]}}, "density_of_states": {"bin_width_cm-1": 100, "percent_of_modes": [13, 15, 7, 14, 12, 3, 5, 5, 0, 3, 10, 11], "percent_imaginary": 2.6}, "mean_frequency_cm-1": null, "zero_point_energy_meV_per_atom": null, "vibrational_entropy_J_per_K_mol_atoms": null, "isochoric_heat_capacity_J_per_K_mol_atoms": null}, "structure": {"cell": {"a": 6.765, "c": 10.203}, "sites": [["Sn", "2a", 0, 0, 0], ["P", "6k", 0.1085, 0.3925, 0.25], ["O", "6k", 0.1021, 0.6247, 0.25], ["O", "12l", 0.2638, -0.0049, 0.1251]], "relaxed_in": "r²SCAN", "starting_structure": "a calculated one from the Materials Project"}, "ground_state": {"method": "r²SCAN", "program": "our DFT code", "energy_above_hull_meV_per_atom": 94, "magnetic_order": "antiferromagnetic"}, "notes_on_the_results": {"notes": ["For the interpolation, each force constant is shared among its pair's periodic images, with weights that fall as the seventh power of their distance, and the shares are then adjusted to meet Born and Huang's conditions of rotational invariance and zero stress. That leaves the modes at the superlattice's own wavevectors as they were calculated.", "No Born charges could be had, so the LO–TO splitting is left out near Γ, and the top of each band of modes may be too low. So may the highest frequency, and any gap between the bands may be too wide or not be real.", "There are imaginary modes at 5 of the 6 wavevectors that were calculated. The lowest calculated mode is 139i cm⁻¹ at Γ. It has 75% of its kinetic energy on O and 25% on P, and moves the atoms mostly along c. O moves furthest. So the crystal would distort at 0 K, unless zero-point motion prevents it. Heat can make such a structure stable, which harmonic phonons can't show.", "The sums over the modes don't count as values, since they need every mode to be real. With every imaginary mode, which is 2.6% of all, taken as a real one of the same size, the sums over the zone give a mean frequency of 496 cm⁻¹, a zero-point energy of 92.2 meV per atom, and at 298 K an entropy of 19.7 and a heat capacity of 16.1 J/(K·mol of atoms). The lowest gap in the spectrum runs from 224 to 262 cm⁻¹.", "The forces are those of its calculated antiferromagnetic order at 0 K.", "The dispersion's lines are in the reciprocal axes of the conventional cell, and run from Γ up to the wave that doubles the primitive cell. A point with * is interpolated, which is least sure for the lowest branches, and can make a real mode imaginary, or an imaginary one real. The moments make some equivalent directions unlike. Each line is only one of those, and its indices don't say which. Without the LO–TO splitting, its longitudinal modes may be too low at ζ = 0, and any interpolated point is less sure.", "The remaining notes are on the crystal's structure and ground state.", "Another structure of this formula, one from the Materials Project in space group P312, lies 61 meV per atom below the crystal.", "Where a spin is spread over several atoms, as here, the gap in r²SCAN was typically about half of HSE06's in our tests.", "By the formula's charges, its Sn has a partly filled s shell, so in the real crystal those ions may split into two valences, and have no moments. In our tests the lowest forms of BaBiO₃, SrBiO₃ and BiO₂ had two Bi sites and no moments."]}, "run_times": {"this_property": ["Our DFT code, r²SCAN single point, 194 runs (spin-polarised): from 28 s (52 atoms, 64 k-points) to 6.8 min (104 atoms, 32 k-points) on 16 vCPUs, summing to 4.5 h.", "Our DFT code, PBEsol single point (52 atoms, 12 k-points, spin-polarised): 16 s on 4 vCPUs (AMD EPYC).", "Our DFT code, PBEsol single point, 3 runs: from 10 s (26 atoms, 240 k-points) to 31 s (52 atoms, 120 k-points, spin-polarised) on 16 vCPUs (AMD EPYC), summing to 56 s.", "Our DFT code, PBEsol relaxation (52 atoms, 24 k-points, spin-polarised, 5 steps): 14 s on 16 vCPUs (AMD EPYC).", "Our DFT code, PBEsol single point with band energies (26 atoms, 120 k-points, bands at 123 k-points): 17 s on 16 vCPUs (AMD EPYC).", "phonopy, phonon spectrum and thermal properties from given force constants (26 atoms): 3 s on 4 vCPUs (Intel Xeon).", "phonopy, phonon spectrum and thermal properties from given force constants (26 atoms): 11 s on 1 vCPU (Intel Xeon).", "phonopy, phonon density of states from given force constants (26 atoms): 3 s on 1 vCPU (Intel Xeon).", "phonopy, phonon dispersion from given force constants (26 atoms): 1 s on 1 vCPU (Intel Xeon).", "Together these used 72 vCPU-hours."]}}